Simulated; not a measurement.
{"subject": "A step of wet etching: the Ge–H bond of Ge(GeH₃)(SiH₃)₂–H, attacked in water by HO₂⁻, as an oxidant, with 3 further water molecules", "context": "The cluster is a free molecule that stands for one site of SiGe, with no lattice to hold it. The etchant is met in the SC-1 clean. Clusters and etchants are crossed systematically, so this needn't be a workable etch, and one step's rate isn't a film's etch rate.", "cluster_smiles": "[SiH3][Ge:1]([SiH3])([GeH3])[H:2]", "etchant_smiles": "[O-:3][OH:4]", "numbered_atoms": "1 is the centre, 2 leaves it, and 3 or an atom like it attacks, and parts from 4. Protons on N, O, S and halogens are free to move, so the names are of the starting forms.", "total_charge": -1, "method": {"search": "A learned potential (OrbMol-v2), with a correction for the solvent that we fitted to DFT, searched at random for the complexes, intermediates and saddles, with protons passing directly or by way of the other molecules. It kept only paths on which the named etchant breaks the named bond, though a water may bind the centre too, and which leave the cluster's other bonds whole. So an attack by another of the molecules, on another bond or on a capping group may be faster. Most of that search ran on a quicker network that we taught to copy the potential, which then refined the lowest. All structures are closed shells, so no path by way of radicals, or of the solid's own electrons and holes, was searched.", "structures_and_vibrations": "B3LYP-D4 in PySCF, in a C-PCM continuum of water with SMD's radii (but at least 2 Å for metals), then converged the lowest candidates, followed each saddle downhill to both its ends by relaxations in short steps, and gave the vibrations, by differences of its forces. Its basis is def2-SVP on H to F, and def2-TZVP on heavier atoms without the main groups' f functions, with diffuse functions on N, chalcogens and halogens. Every structure, vibration and energy here is from DFT or beyond. ", "energies": "Final energies are single points by PySCF, in the def2-TZVPD basis with density fitting, in SMD's continuum of water at 25 °C, with SMD18's radii for Br and I and at least 2 Å for each metal. Elements past Kr have def2's scalar-relativistic core potentials, and there is no other relativity, no spin–orbit coupling and no counterpoise correction. The second continuum is C-PCM, with 1.2 times the van der Waals radii (1.32 Å for H, and at least 2.4 Å for metals) and no surface tensions. The values in a vacuum are on the same structures. There most ions with two or more negative charges don't bind their last electrons, which only the basis holds in. CCSD(T) is a composite estimate of its basis limit in a vacuum, with ωB97M-V's solvation energy added: Hartree–Fock in quadruple zeta, MP2's correlation extrapolated from triple and quadruple zeta (both by PySCF), and Psi4's DLPNO-CCSD(T) less its local MP2 in triple zeta, with its normal cut-offs, but for a tight one on pairs and looser ones on triples. The bases are jun-cc-pV(n+d)Z for H, B to F and Al to Cl, cc-pwCVnZ for the d block, and aug-cc-pwCVnZ less its highest diffuse shell for the heavier p block, with core potentials from Cu on. The d block's outer cores and the heavier p block's d shells are correlated, and other cores are frozen. On 14 small reactions of ours, the local approximation was 0.014 eV (0.6% of their mean size) from canonical CCSD(T) on average, and at most 0.04 eV (3%), and bound every complex a little too weakly.", "charges_and_bond_orders": "Charges, Wiberg's bond orders (both in intrinsic atomic orbitals) and frontier levels are ωB97M-V's in SMD. Atoms are numbered by their lines in that point's own structure, and angles are in degrees.", "free_energies": "A free energy adds to each method's energy the zero-point and thermal terms of a rigid rotor and harmonic oscillator, with Grimme's free-rotor entropy for soft modes, at 1 mol/L. Each state is the lowest arrangement that was found for it, with no symmetry number or entropy of conformers, so values are for one bond. Changes of conformer and of hydrogen bonds, the moves of protons away from an intermediate's centre or within the reactants' and products' complexes, and a metal's uptake of water are all taken to be fast.", "barriers_and_rates": "The barrier is the largest rise in free energy along the path, from the separate reactants, their complex, or any intermediate that is reached before that rise's top. B3LYP-D4, with estimated thermal terms, judges which minima off the path are so reached. But where such a minimum seemed deep enough to raise the barrier, and its way in lay within about 30 kJ/mol of that top, ωB97M-V at 25 °C settles it for all methods. Every method's barrier is along the path that is lowest by ωB97M-V, which needn't be its own lowest. Rates are Eyring's, with no tunnelling or recrossing. The continuum is that of pure water at 25 °C at every temperature, which is a rough stand-in for a hot or concentrated bath, and its own entropy is counted in the energy. Bringing molecules together costs a gas's entropy here, so a barrier from the separate reactants probably grows too fast with temperature, by roughly 15 kJ/mol in 100 K, and these rates give no reliable activation energy."}, "known_errors": "These calculations missed their check against measurements, in every method. On 31 measured rates of molecules in water, ωB97M-V's barriers are 13 kJ/mol (17%) off on average, which is over a hundredfold in rate. It orders 49 of 53 clearly different pairs of molecules' rates rightly, but its differences are about as far off as the measured ones are large. Against 19 etch rates of Si, Ge and their compounds, each taken as one site's barrier, it's 27 kJ/mol (30%) off, and orders only 16 of 21 clear pairs rightly, so it doesn't predict selectivities. Its 22 activation energies are 30 kJ/mol (51%) too low on average. No molecule tested an oxidation, fluoride's attack on Si, or any bond of Si or Ge but Si–O, and nothing tested HfO₂, ZrO₂, a low-k film or any III–V compound but AlN. For bonds of Ge, ωB97M-V rightly makes SiGe slower than Si in TMAH, but with a barrier 40 kJ/mol (46%) too high. That of Ge in H₂O₂ is 57 (83%) too high, which wrongly makes it slower than Si there, though it really etches far faster. In our oxidations by peroxides, ωB97M-V is on average 14 kJ/mol (about 12% of the barrier) above CCSD(T) at 100 highest saddles whose O–O is over 1.7 Å, by up to 49, but on average level with it at 292 shorter ones. So a barrier with a long O–O is probably too high, and its choice between two mechanisms with unlike O–O lengths is unreliable. The products' complex is the lowest oxidised form that was found, which may lie further steps beyond the last saddle. In our own tests, three new searches in place of the one, with an earlier and less thorough way of following them up, moved 102 barriers by 4 kJ/mol (6%) on average, 13 of them by over 10, and by at most 26. Converging and vibrating the structures again in a triple-zeta basis on every atom moved 21 smaller cases' barriers by 1.2 kJ/mol (1.4%) on average, and by at most 4. The forces leave out the grid's response. Adding it, on a finer grid, moved 34 structures' free energies by 0.3 kJ/mol on average (0.4% of a typical barrier), and by at most 3.", "separate_reactants": {"about": "The zero of every level is the cluster alone at 1 mol/L, and the etchant together with its waters at 1 mol/L, each in the continuum. The etchant's waters are arranged as in a further search, for forms with fewer hydrogen bonds, whose softer vibrations lower the free energy. ", "cluster": {"centre": "Ge2", "centre's_charge": -0.08, "centre's_neighbours": [{"atoms": "Ge2–H8", "group": "H, which leaves", "length_ang": 1.547, "bond_order": 0.96, "charge": -0.06}, {"atoms": "Ge2–Si1", "group": "SiH₃", "length_ang": 2.39, "bond_order": 0.99, "charge": 0.45, "angle_from_the_leaving_atom": 109}, {"atoms": "Ge2–Si3", "group": "SiH₃", "length_ang": 2.39, "bond_order": 0.99, "charge": 0.45, "angle_from_the_leaving_atom": 109}, {"atoms": "Ge2–Ge4", "group": "GeH₃", "length_ang": 2.44, "bond_order": 0.99, "charge": 0.29, "angle_from_the_leaving_atom": 109}], "highest_filled_eV": -9.432, "lowest_empty_eV": 1.057}, "etchant_with_its_waters": {"molecules": "HO₂⁻ + 3 H₂O", "highest_filled_eV": -8.871, "imaginary_modes_counted_as_real_per_cm": ["54i"]}}, "mechanism": "oxidation in one step", "lowest_path_found": [{"point": "the reactants' complex", "molecules": "Ge₂Si₂H₁₀ + HO₂⁻ + 3 H₂O", "free_energy_at_25_C_kJ_per_mol": {"ωB97M-V": 29.8, "PBE0-D3(BJ)": 30.3, "r²SCAN-D4": 29.8, "LC-ωPBE-D3(BJ)": 31.4, "ωB97M-V in C-PCM": 41.3}, "energy_without_thermal_terms_by_ωB97M-V_kJ_per_mol": -26.7, "centre": "Ge2", "centre's_charge": -0.08, "centre's_neighbours": [{"atoms": "Ge2–H5", "group": "H, which leaves", "length_ang": 1.549, "bond_order": 0.96, "charge": -0.06}, {"atoms": "Ge2–Si1", "group": "SiH₃", "length_ang": 2.393, "bond_order": 0.99, "charge": 0.45, "angle_from_the_leaving_atom": 108}, {"atoms": "Ge2–Si3", "group": "SiH₃", "length_ang": 2.39, "bond_order": 0.99, "charge": 0.44, "angle_from_the_leaving_atom": 109}, {"atoms": "Ge2–Ge4", "group": "GeH₃", "length_ang": 2.441, "bond_order": 0.99, "charge": 0.29, "angle_from_the_leaving_atom": 108}]}, {"point": "saddle 1", "what": "Between the two ends of its descents, Ge2–O7 forms, H5–O7 forms, Ge2–H5 breaks and O6–O7 breaks.", "unstable_mode_per_cm": "771i", "that_mode_mostly_changes": ["H5–O7", "Ge2–H5"], "free_energy_at_25_C_kJ_per_mol": {"ωB97M-V": 143.6, "PBE0-D3(BJ)": 117.3, "r²SCAN-D4": 86.3, "LC-ωPBE-D3(BJ)": 167.7, "ωB97M-V in C-PCM": 152.2}, "energy_without_thermal_terms_by_ωB97M-V_kJ_per_mol": 83.9, "centre": "Ge2", "centre's_charge": -0.08, "centre's_neighbours": [{"atoms": "Ge2–H5", "group": "H, which leaves", "length_ang": 1.667, "bond_order": 0.62, "charge": 0.1}, {"atoms": "Ge2–Si1", "group": "SiH₃", "length_ang": 2.393, "bond_order": 0.98, "charge": 0.45, "angle_from_the_leaving_atom": 106}, {"atoms": "Ge2–Si3", "group": "SiH₃", "length_ang": 2.387, "bond_order": 0.99, "charge": 0.44, "angle_from_the_leaving_atom": 109}, {"atoms": "Ge2–Ge4", "group": "GeH₃", "length_ang": 2.441, "bond_order": 0.98, "charge": 0.28, "angle_from_the_leaving_atom": 108}, {"atoms": "Ge2–O7", "group": "O(O)", "length_ang": 2.788, "bond_order": 0.18, "charge": -0.66, "hydrogen_bonds_accepted": 1, "angle_from_the_leaving_atom": 17}], "other_changing_bonds": [{"atoms": "H5–O7", "length_ang": 1.287, "bond_order": 0.33}, {"atoms": "O6–O7", "length_ang": 1.768, "bond_order": 0.65}]}, {"point": "the products' complex", "molecules": "Ge₂Si₂H₉O⁻ + 4 H₂O", "free_energy_at_25_C_kJ_per_mol": {"ωB97M-V": -313.4, "PBE0-D3(BJ)": -317.3, "r²SCAN-D4": -319.7, "LC-ωPBE-D3(BJ)": -314.3, "ωB97M-V in C-PCM": -312.0}, "energy_without_thermal_terms_by_ωB97M-V_kJ_per_mol": -384.7, "centre": "Ge2", "centre's_charge": 0.39, "centre's_neighbours": [{"atoms": "Ge2–H5", "group": "H(O), which leaves", "length_ang": 3.744, "bond_order": 0, "charge": 0.4}, {"atoms": "Ge2–Si1", "group": "SiH₃", "length_ang": 2.407, "bond_order": 0.95, "charge": 0.38}, {"atoms": "Ge2–Si3", "group": "SiH₃", "length_ang": 2.406, "bond_order": 0.95, "charge": 0.39}, {"atoms": "Ge2–Ge4", "group": "GeH₃", "length_ang": 2.456, "bond_order": 0.94, "charge": 0.22}, {"atoms": "Ge2–O6", "group": "O", "length_ang": 1.791, "bond_order": 0.86, "charge": -0.95, "hydrogen_bonds_accepted": 3}]}], "barrier": {"at_25_C_kJ_per_mol": {"ωB97M-V": 143.6, "PBE0-D3(BJ)": 117.3, "r²SCAN-D4": 86.3, "LC-ωPBE-D3(BJ)": 167.7, "ωB97M-V in C-PCM": 152.2}, "range_over_the_methods_kJ_per_mol": 81.4, "that_range_as_percent_of_ωB97M-V's_barrier": 57, "by_ωB97M-V_it_runs": "from the separate reactants to saddle 1", "its_parts_by_ωB97M-V_kJ_per_mol": {"energy_in_a_vacuum": 68.3, "the_continuum": 15.6, "zero_point_energy": 1.3, "thermal_enthalpy": -1.6, "minus_T_times_entropy": 60.0}, "the_same_rise_by_the_structures'_B3LYP-D4_kJ_per_mol": 114.7}, "rates": [{"celsius": 25, "barrier_by_ωB97M-V_kJ_per_mol": 143.6, "log10_of_the_rate_per_second_with_1_mol_per_L_of_etchant": {"ωB97M-V": -12.4, "PBE0-D3(BJ)": -7.8, "r²SCAN-D4": -2.3, "LC-ωPBE-D3(BJ)": -16.6, "ωB97M-V in C-PCM": -13.9}, "log10_of_the_dilute_rate_constant_from_the_separate_reactants_by_ωB97M-V_L_per_mol_s": -12.4}, {"celsius": 80, "barrier_by_ωB97M-V_kJ_per_mol": 154.4, "log10_of_the_rate_per_second_with_1_mol_per_L_of_etchant": {"ωB97M-V": -10.0, "PBE0-D3(BJ)": -6.1, "r²SCAN-D4": -1.5, "LC-ωPBE-D3(BJ)": -13.5, "ωB97M-V in C-PCM": -11.3}}], "net_reaction": {"about": "That bond's reaction with the neutral reagent, between separate molecules in the continuum with no explicit water, each at 1 mol/L but for water, which is pure. The path's own products may differ from these, as by taking up water. Against eight measured equilibria, ωB97M-V's net reactions are 28 kJ/mol (109%) too favourable for the four in which HF replaces a borate's OH, and 6 (47%) off on average for the rest.", "smiles": "OO + [SiH3][GeH]([SiH3])[GeH3] >> O + [OH][Ge]([SiH3])([SiH3])[GeH3]", "free_energy_at_25_C_kJ_per_mol": {"ωB97M-V": -343.9, "PBE0-D3(BJ)": -339.3, "r²SCAN-D4": -340.7, "LC-ωPBE-D3(BJ)": -343.7, "CCSD(T)": -352.8, "ωB97M-V in C-PCM": -336.9}, "energy_without_thermal_terms_by_ωB97M-V_kJ_per_mol": -359.3}, "starts_in_the_search": 8273, "series": ["Ge–H, with SiH₃ or GeH₃ on the centre, in which what changes is the number of GeH₃ groups on the centre", "Ge(GeH₃)(SiH₃)₂–H with each etchant"], "structures_ang": {"the separate cluster": ["Si 0.939 -1.906 0.818", "Ge -0.486 -0.023 0.448", "Si 0.721 2.012 0.784", "Ge -1.411 -0.095 -1.809", "H 0.193 -3.178 0.631", "H 1.500 -1.887 2.195", "H 2.068 -1.877 -0.148", "H -1.654 -0.079 1.461", "H 1.845 2.096 -0.185", "H -0.163 3.190 0.580", "H 1.283 2.078 2.159", "H -2.207 -1.397 -2.033", "H -0.274 -0.036 -2.849", "H -2.354 1.102 -2.052"], "the reactants' complex": ["Si 1.425 -1.229 -3.768", "Ge 0.197 -0.522 -1.841", "Si 1.043 1.589 -1.102", "Ge 0.293 -2.288 -0.158", "H -1.282 -0.343 -2.265", "O -0.915 0.525 2.042", "O -1.472 -0.490 2.936", "O -1.293 2.783 3.347", "O -2.821 0.866 0.259", "O 1.674 0.348 2.456", "H 1.360 -0.210 -4.850", "H 2.853 -1.437 -3.410", "H 0.885 -2.510 -4.296", "H 1.039 2.539 -2.248", "H 2.445 1.433 -0.638", "H 0.230 2.173 -0.008", "H 0.336 -3.665 -0.856", "H -0.946 -2.270 0.760", "H 1.558 -2.161 0.714", "H -1.331 -1.312 2.434", "H -1.170 1.915 2.849", "H -2.181 3.082 3.104", "H -2.069 0.722 0.915", "H -2.519 0.446 -0.559", "H 0.684 0.409 2.274", "H 1.975 -0.391 1.907"], "saddle 1": ["Si -3.427 0.470 -1.676", "Ge -1.376 0.697 -0.463", "Si 0.481 0.870 -1.953", "Ge -1.461 2.588 1.078", "H -1.222 -0.691 0.447", "O 0.402 -3.011 1.493", "O -0.355 -1.587 0.767", "O 2.639 -3.049 -0.062", "O 1.378 -0.064 2.030", "O 3.623 -0.458 0.567", "H -4.573 0.314 -0.742", "H -3.378 -0.721 -2.565", "H -3.669 1.672 -2.519", "H 1.734 1.136 -1.200", "H 0.648 -0.393 -2.719", "H 0.280 1.980 -2.924", "H -0.122 2.727 1.835", "H -2.588 2.397 2.114", "H -1.719 3.906 0.315", "H 0.687 -0.624 1.544", "H 3.033 -2.166 0.104", "H 1.815 -3.055 0.491", "H 2.812 -0.241 1.100", "H 1.043 0.844 1.980", "H -0.249 -3.655 1.173", "H 3.559 0.112 -0.215"], "the products' complex": ["Si -1.281 -2.000 -0.892", "Ge 0.585 -0.530 -0.501", "Si 1.728 -0.043 -2.561", "Ge 2.129 -1.606 1.077", "H -2.677 1.167 -1.211", "O -0.006 0.998 0.223", "O -2.448 1.627 -0.390", "O -0.473 0.665 2.762", "O -3.179 0.432 2.040", "O 1.324 3.117 -0.517", "H -0.818 -3.278 -1.498", "H -1.977 -2.319 0.384", "H -2.273 -1.385 -1.815", "H 2.072 -1.304 -3.273", "H 0.870 0.776 -3.460", "H 2.990 0.705 -2.317", "H 1.422 -1.911 2.419", "H 3.334 -0.688 1.386", "H 2.681 -2.939 0.523", "H -1.477 1.379 -0.204", "H -0.033 -0.165 3.001", "H -0.252 0.798 1.776", "H -2.266 0.446 2.408", "H -3.055 0.825 1.147", "H 2.250 2.951 -0.291", "H 0.831 2.283 -0.217"]}, "run_times": ["search by a learned potential (OrbMol-v2) plus a model of solvation (26 atoms): 757 s on 32 vCPUs (AMD EPYC).", "convergence of saddles, with the descents to their ends, by B3LYP-D4 in C-PCM water, in PySCF (26 atoms): 1,592 s on 8 vCPUs (Intel Xeon).", "relaxation of the lowest candidates by B3LYP-D4 in C-PCM water, in PySCF, 3 runs (15 to 26 atoms): 137 to 748 s each on 8 vCPUs (AMD EPYC, Intel Xeon).", "vibrations by B3LYP-D4 in C-PCM water, in PySCF, 5 runs (14 to 26 atoms): 140 to 1,922 s each on 16 vCPUs (AMD EPYC, Intel Xeon).", "search by a learned potential (OrbMol-v2) plus a model of solvation, 3 runs (12 to 15 atoms): 28 to 329 s each on 16 vCPUs (AMD EPYC).", "relaxation of the lowest candidates by B3LYP-D4 in C-PCM water, in PySCF, 4 runs (3 to 14 atoms): 17 to 139 s each on 4 vCPUs (AMD EPYC).", "vibrations by B3LYP-D4 in C-PCM water, in PySCF, 3 runs (3 to 12 atoms): 7 to 170 s each on 4 vCPUs (AMD EPYC).", "search by a learned potential (OrbMol-v2) plus a model of solvation, 2 runs (3 to 4 atoms): 10 to 60 s each on 4 vCPUs (AMD EPYC).", "def2-TZVPD single points in PySCF, in four functionals in SMD water, and in ωB97M-V also in C-PCM and a vacuum, 8 runs (3 to 26 atoms): 18 to 1,320 s each on 4 vCPUs (AMD EPYC, Intel Xeon)."]}